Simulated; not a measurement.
{"material": "amorphous Lu₀.₆Ta₀.₄O₁.₁₆N₀.₅ on GaN", "family": "amorphous insulators on GaN and silicon carbide", "design": {"channel": "GaN", "host": "Lu", "guest": "Ta", "share": 0.4, "nitrogen": 0.3}, "what": "one periodic stack of amorphous Lu₀.₆Ta₀.₄O₁.₁₆N₀.₅ and GaN(0001), with two interfaces", "formula": "Ga120Lu24Ta16H18N142O52", "method": "Quenched from the melt with the learned potential PET-MAD, and partly relaxed in r²SCAN with the channel's inner planes held. The barriers use this stack's line-up, HSE06 edges for the channel, and dielectric-dependent PBE0 edges for the vibrating glass. The channel is two mirrored halves, whose backs are capped with hydrogen and face each other across a gap.", "check_against_measurements": {"summary": "Barriers for holes were compared with 18 photoemission values from three groups, mostly of simple oxides on GaN. A change of insulator within one group's values was 0.63 eV off, against 1.03 eV for predicting no change, but among the metal oxides alone it was hardly better than predicting no change. Barriers for electrons failed the same check (1.6 eV off, no better than no change), and oxynitrides, the interface's own dipole and the other properties are unchecked.", "properties": {"barrier for holes": {"bar": "missed, with an error in a change of 0.63 eV, where 0.5 was allowed and predicting no change gives 1.03", "least_change_taken_as_resolved": "0.65 eV"}}, "failed": {"barrier for electrons": "an error in a change of 1.63 eV, against a bar of 0.50 and 1.60 for predicting no change"}}, "known_limit": "Against 12 measured cases on GaN and SiC, ten of this method's conduction edges were within about 0.8 eV, as often high as low. MgO's was about 3 eV too low, and that of an oxide of Al and Ti 1.5 eV too high. So a change in the barrier for electrons between insulators was no better than predicting none.", "caveats": ["By our own rule, a cell is partly crystallised if its cations' strongest Bragg peak is over half a perfect crystal's. Glassy ones have 0.15 to 0.4 of it, and some lie between.", "The hybrid's gaps of these glasses can miss those of real films by about 2 eV either way. Silica's is 9.9 eV against a measured 8.9 (Afanas'ev and Stesmans, 2000), and MgO's barriers on GaN are 2.3 eV for holes and 0.1 for electrons, against a measured 1.2 and 2.8 (Supardan and colleagues, 2019)."], "quench_ps": 13.8, "partly_crystallised": false, "strongest_bragg_peak_of_the_cations": 0.244, "barriers_ev": {"electrons": 0.87, "holes": 0.085}, "r2scan_gap_at_one_k_point_ev": 2.119, "largest_force_left_ev_angstrom": 0.062, "structure_from_learned_potential": {"lattice_angstrom": [[9.567, 5.524, 0.0], [-9.567, 5.524, 0.0], [0.0, 0.0, 45.203]], "sites_fractional": [["Ga", 0.9977, 0.495, 0.6202], ["Ga", 0.1696, 0.8347, 0.6208], ["Ga", 0.9992, 0.9985, 0.6207], ["Ga", 0.1652, 0.3291, 0.6188], ["Ga", 0.3328, 0.6637, 0.6208], ["Ga", 0.3326, 0.1621, 0.6189], ["Ga", 0.5005, 0.499, 0.6174], ["Ga", 0.6671, 0.8299, 0.62], ["Ga", 0.4987, 0.9965, 0.6228], ["Ga", 0.6669, 0.3328, 0.6221], ["Ga", 0.8354, 0.6658, 0.6207], ["Ga", 0.8314, 0.1623, 0.6204], ["N", 0.1651, 0.6648, 0.6071], ["N", 0.3356, 0.9968, 0.6061], ["N", 0.1643, 0.1611, 0.6053], ["N", 0.3326, 0.4989, 0.6055], ["N", 0.5014, 0.832, 0.6071], ["N", 0.5024, 0.3317, 0.6059], ["N", 0.6684, 0.666, 0.6061], ["N", 0.8317, 0.9972, 0.6065], ["N", 0.6654, 0.1647, 0.6082], ["N", 0.8322, 0.4976, 0.607], ["N", 0.0019, 0.8329, 0.6068], ["N", 0.9964, 0.3279, 0.6061], ["Ga", 0.1665, 0.6667, 0.5636], ["Ga", 0.3337, 0.9992, 0.5631], ["Ga", 0.1662, 0.1655, 0.5627], ["Ga", 0.333, 0.5003, 0.5626], ["Ga", 0.5001, 0.8335, 0.5636], ["Ga", 0.5008, 0.3328, 0.5629], ["Ga", 0.6674, 0.6671, 0.5628], ["Ga", 0.8335, 0.9998, 0.5631], ["Ga", 0.6661, 0.1663, 0.564], ["Ga", 0.8329, 0.4994, 0.5635], ["Ga", 0.0006, 0.8335, 0.5635], ["Ga", 0.9994, 0.3326, 0.5629], ["N", 0.0, 0.5, 0.5491], ["N", 0.1667, 0.8333, 0.5491], ["N", 0.0, 0.0, 0.5491], ["N", 0.1667, 0.3333, 0.5491], ["N", 0.3333, 0.6667, 0.5491], ["N", 0.3333, 0.1667, 0.5491], ["N", 0.5, 0.5, 0.5491], ["N", 0.6667, 0.8333, 0.5491], ["N", 0.5, 0.0, 0.5491], ["N", 0.6667, 0.3333, 0.5491], ["N", 0.8333, 0.6667, 0.5491], ["N", 0.8333, 0.1667, 0.5491], ["Ga", 0.0, 0.5, 0.5058], ["Ga", 0.1667, 0.8333, 0.5058], ["Ga", 0.0, 0.0, 0.5058], ["Ga", 0.1667, 0.3333, 0.5058], ["Ga", 0.3333, 0.6667, 0.5058], ["Ga", 0.3333, 0.1667, 0.5058], ["Ga", 0.5, 0.5, 0.5058], ["Ga", 0.6667, 0.8333, 0.5058], ["Ga", 0.5, 0.0, 0.5058], ["Ga", 0.6667, 0.3333, 0.5058], ["Ga", 0.8333, 0.6667, 0.5058], ["Ga", 0.8333, 0.1667, 0.5058], ["N", 0.1667, 0.6667, 0.4916], ["N", 0.3333, 1.0, 0.4916], ["N", 0.1667, 0.1667, 0.4916], ["N", 0.3333, 0.5, 0.4916], ["N", 0.5, 0.8333, 0.4916], ["N", 0.5, 0.3333, 0.4916], ["N", 0.6667, 0.6667, 0.4916], ["N", 0.8333, 1.0, 0.4916], ["N", 0.6667, 0.1667, 0.4916], ["N", 0.8333, 0.5, 0.4916], ["N", 0.0, 0.8333, 0.4916], ["N", 1.0, 0.3333, 0.4916], ["Ga", 0.1667, 0.6667, 0.4483], ["Ga", 0.3333, 1.0, 0.4483], ["Ga", 0.1667, 0.1667, 0.4483], ["Ga", 0.3333, 0.5, 0.4483], ["Ga", 0.5, 0.8333, 0.4483], ["Ga", 0.5, 0.3333, 0.4483], ["Ga", 0.6667, 0.6667, 0.4483], ["Ga", 0.8333, 1.0, 0.4483], ["Ga", 0.6667, 0.1667, 0.4483], ["Ga", 0.8333, 0.5, 0.4483], ["Ga", 0.0, 0.8333, 0.4483], ["Ga", 1.0, 0.3333, 0.4483], ["N", 0.0, 0.5, 0.4342], ["N", 0.1667, 0.8333, 0.4342], ["N", 0.0, 0.0, 0.4342], ["N", 0.1667, 0.3333, 0.4342], ["N", 0.3333, 0.6667, 0.4342], ["N", 0.3333, 0.1667, 0.4342], ["N", 0.5, 0.5, 0.4342], ["N", 0.6667, 0.8333, 0.4342], ["N", 0.5, 0.0, 0.4342], ["N", 0.6667, 0.3333, 0.4342], ["N", 0.8333, 0.6667, 0.4342], ["N", 0.8333, 0.1667, 0.4342], ["Ga", 0.0, 0.5, 0.3909], ["Ga", 0.1667, 0.8333, 0.3909], ["Ga", 0.0, 0.0, 0.3909], ["Ga", 0.1667, 0.3333, 0.3909], ["Ga", 0.3333, 0.6667, 0.3909], ["Ga", 0.3333, 0.1667, 0.3909], ["Ga", 0.5, 0.5, 0.3909], ["Ga", 0.6667, 0.8333, 0.3909], ["Ga", 0.5, 0.0, 0.3909], ["Ga", 0.6667, 0.3333, 0.3909], ["Ga", 0.8333, 0.6667, 0.3909], ["Ga", 0.8333, 0.1667, 0.3909], ["N", 0.1667, 0.6667, 0.3767], ["N", 0.3333, 1.0, 0.3767], ["N", 0.1667, 0.1667, 0.3767], ["N", 0.3333, 0.5, 0.3767], ["N", 0.5, 0.8333, 0.3767], ["N", 0.5, 0.3333, 0.3767], ["N", 0.6667, 0.6667, 0.3767], ["N", 0.8333, 1.0, 0.3767], ["N", 0.6667, 0.1667, 0.3767], ["N", 0.8333, 0.5, 0.3767], ["N", 0.0, 0.8333, 0.3767], ["N", 1.0, 0.3333, 0.3767], ["H", 0.3333, 1.0, 0.3542], ["H", 0.1667, 0.1667, 0.3542], ["H", 0.3333, 0.5, 0.3542], ["H", 0.5, 0.8333, 0.3542], ["H", 0.6667, 0.6667, 0.3542], ["H", 0.6667, 0.1667, 0.3542], ["H", 0.8333, 0.5, 0.3542], ["H", 0.0, 0.8333, 0.3542], ["H", 1.0, 0.3333, 0.3542], ["Ga", 0.9944, 0.5003, 0.0007], ["Ga", 0.1675, 0.8317, 0.0007], ["Ga", 0.9881, 0.9996, 0.9984], ["Ga", 0.1587, 0.3356, 0.9983], ["Ga", 0.3303, 0.6687, 0.9997], ["Ga", 0.3224, 0.1639, 0.996], ["Ga", 0.4901, 0.4958, 0.999], ["Ga", 0.6574, 0.8303, 0.0044], ["Ga", 0.4955, 0.0047, 0.0012], ["Ga", 0.658, 0.3318, 0.9979], ["Ga", 0.8287, 0.6653, 0.0074], ["Ga", 0.8234, 0.1621, 0.0003], ["N", 0.1628, 0.666, 0.0149], ["N", 0.327, 0.0028, 0.0142], ["N", 0.1567, 0.1659, 0.0124], ["N", 0.3278, 0.5007, 0.0142], ["N", 0.4932, 0.8359, 0.0152], ["N", 0.4888, 0.3294, 0.0127], ["N", 0.6592, 0.661, 0.0148], ["N", 0.827, 0.9975, 0.0152], ["N", 0.6626, 0.169, 0.0143], ["N", 0.8268, 0.4977, 0.0143], ["N", 0.9975, 0.8347, 0.013], ["N", 0.9899, 0.3302, 0.0136], ["Ga", 0.1668, 0.6667, 0.0577], ["Ga", 0.3329, 0.0016, 0.0573], ["Ga", 0.1664, 0.1673, 0.0562], ["Ga", 0.3324, 0.4999, 0.0571], ["Ga", 0.4978, 0.8337, 0.0581], ["Ga", 0.498, 0.3322, 0.0563], ["Ga", 0.6639, 0.6649, 0.0587], ["Ga", 0.8339, 0.0007, 0.0581], ["Ga", 0.6665, 0.1671, 0.0574], ["Ga", 0.8324, 0.4973, 0.0581], ["Ga", 0.0019, 0.8356, 0.0579], ["Ga", 0.9993, 0.3325, 0.0571], ["N", 0.0, 0.5, 0.0716], ["N", 0.1667, 0.8333, 0.0716], ["N", 0.0, 0.0, 0.0716], ["N", 0.1667, 0.3333, 0.0716], ["N", 0.3333, 0.6667, 0.0716], ["N", 0.3333, 0.1667, 0.0716], ["N", 0.5, 0.5, 0.0716], ["N", 0.6667, 0.8333, 0.0716], ["N", 0.5, 0.0, 0.0716], ["N", 0.6667, 0.3333, 0.0716], ["N", 0.8333, 0.6667, 0.0716], ["N", 0.8333, 0.1667, 0.0716], ["Ga", 0.0, 0.5, 0.1149], ["Ga", 0.1667, 0.8333, 0.1149], ["Ga", 0.0, 0.0, 0.1149], ["Ga", 0.1667, 0.3333, 0.1149], ["Ga", 0.3333, 0.6667, 0.1149], ["Ga", 0.3333, 0.1667, 0.1149], ["Ga", 0.5, 0.5, 0.1149], ["Ga", 0.6667, 0.8333, 0.1149], ["Ga", 0.5, 0.0, 0.1149], ["Ga", 0.6667, 0.3333, 0.1149], ["Ga", 0.8333, 0.6667, 0.1149], ["Ga", 0.8333, 0.1667, 0.1149], ["N", 0.1667, 0.6667, 0.1291], ["N", 0.3333, 1.0, 0.1291], ["N", 0.1667, 0.1667, 0.1291], ["N", 0.3333, 0.5, 0.1291], ["N", 0.5, 0.8333, 0.1291], ["N", 0.5, 0.3333, 0.1291], ["N", 0.6667, 0.6667, 0.1291], ["N", 0.8333, 1.0, 0.1291], ["N", 0.6667, 0.1667, 0.1291], ["N", 0.8333, 0.5, 0.1291], ["N", 0.0, 0.8333, 0.1291], ["N", 1.0, 0.3333, 0.1291], ["Ga", 0.1667, 0.6667, 0.1724], ["Ga", 0.3333, 1.0, 0.1724], ["Ga", 0.1667, 0.1667, 0.1724], ["Ga", 0.3333, 0.5, 0.1724], ["Ga", 0.5, 0.8333, 0.1724], ["Ga", 0.5, 0.3333, 0.1724], ["Ga", 0.6667, 0.6667, 0.1724], ["Ga", 0.8333, 1.0, 0.1724], ["Ga", 0.6667, 0.1667, 0.1724], ["Ga", 0.8333, 0.5, 0.1724], ["Ga", 0.0, 0.8333, 0.1724], ["Ga", 1.0, 0.3333, 0.1724], ["N", 0.0, 0.5, 0.1865], ["N", 0.1667, 0.8333, 0.1865], ["N", 0.0, 0.0, 0.1865], ["N", 0.1667, 0.3333, 0.1865], ["N", 0.3333, 0.6667, 0.1865], ["N", 0.3333, 0.1667, 0.1865], ["N", 0.5, 0.5, 0.1865], ["N", 0.6667, 0.8333, 0.1865], ["N", 0.5, 0.0, 0.1865], ["N", 0.6667, 0.3333, 0.1865], ["N", 0.8333, 0.6667, 0.1865], ["N", 0.8333, 0.1667, 0.1865], ["Ga", 0.0, 0.5, 0.2298], ["Ga", 0.1667, 0.8333, 0.2298], ["Ga", 0.0, 0.0, 0.2298], ["Ga", 0.1667, 0.3333, 0.2298], ["Ga", 0.3333, 0.6667, 0.2298], ["Ga", 0.3333, 0.1667, 0.2298], ["Ga", 0.5, 0.5, 0.2298], ["Ga", 0.6667, 0.8333, 0.2298], ["Ga", 0.5, 0.0, 0.2298], ["Ga", 0.6667, 0.3333, 0.2298], ["Ga", 0.8333, 0.6667, 0.2298], ["Ga", 0.8333, 0.1667, 0.2298], ["N", 0.1667, 0.6667, 0.244], ["N", 0.3333, 1.0, 0.244], ["N", 0.1667, 0.1667, 0.244], ["N", 0.3333, 0.5, 0.244], ["N", 0.5, 0.8333, 0.244], ["N", 0.5, 0.3333, 0.244], ["N", 0.6667, 0.6667, 0.244], ["N", 0.8333, 1.0, 0.244], ["N", 0.6667, 0.1667, 0.244], ["N", 0.8333, 0.5, 0.244], ["N", 0.0, 0.8333, 0.244], ["N", 1.0, 0.3333, 0.244], ["H", 0.3333, 1.0, 0.2665], ["H", 0.1667, 0.1667, 0.2665], ["H", 0.3333, 0.5, 0.2665], ["H", 0.5, 0.8333, 0.2665], ["H", 0.6667, 0.6667, 0.2665], ["H", 0.6667, 0.1667, 0.2665], ["H", 0.8333, 0.5, 0.2665], ["H", 0.0, 0.8333, 0.2665], ["H", 1.0, 0.3333, 0.2665], ["N", 0.3261, 0.3162, 0.7179], ["O", 0.723, 0.2526, 0.8926], ["Lu", 0.1538, 0.6541, 0.6847], ["O", 0.459, 0.3311, 0.9019], ["Ta", 0.1269, 0.9678, 0.9408], ["O", 0.8583, 0.3147, 0.7205], ["O", 0.048, 0.4521, 0.9001], ["Lu", 0.7973, 0.8645, 0.8184], ["O", 0.0048, 0.4783, 0.6607], ["O", 0.9849, 0.0587, 0.833], ["Ta", 0.7126, 0.6258, 0.8794], ["O", 0.1653, 0.0103, 0.7168], ["N", 0.8889, 0.2749, 0.8478], ["O", 0.1209, 0.4987, 0.8021], ["Ta", 0.6791, 0.5141, 0.8157], ["O", 0.3311, 0.8394, 0.7157], ["O", 0.2968, 0.1396, 0.7706], ["O", 0.4975, 0.6413, 0.716], ["O", 0.4015, 0.0049, 0.9036], ["Lu", 0.6006, 0.7261, 0.7602], ["Lu", 0.8945, 0.665, 0.7487], ["O", 0.3171, 0.107, 0.8456], ["N", 0.5865, 0.3337, 0.7958], ["N", 0.8403, 0.7712, 0.8563], ["Lu", 0.345, 0.3106, 0.8614], ["O", 0.8936, 0.2457, 0.7817], ["Lu", 0.0276, 0.4472, 0.7569], ["O", 0.4796, 0.0169, 0.9604], ["O", 0.4934, 0.9863, 0.6637], ["Lu", 0.0182, 0.3265, 0.6868], ["O", 0.1807, 0.8439, 0.9586], ["Ta", 0.149, 0.136, 0.744], ["N", 0.1695, 0.5056, 0.7161], ["N", 0.0035, 0.0264, 0.7712], ["Lu", 0.3375, 0.5066, 0.8033], ["N", 0.1568, 0.3736, 0.9576], ["Lu", 0.9868, 0.0178, 0.8793], ["O", 0.6927, 0.926, 0.7839], ["O", 0.3351, 0.6743, 0.6612], ["Ta", 0.302, 0.7966, 0.757], ["O", 0.674, 0.8286, 0.6632], ["O", 0.2457, 0.4628, 0.849], ["N", 0.6902, 0.9504, 0.7174], ["Lu", 0.0518, 0.277, 0.816], ["O", 0.6512, 0.3355, 0.9589], ["Lu", 0.7705, 0.302, 0.8073], ["O", 0.7604, 0.6801, 0.7875], ["Ta", 0.3067, 0.4727, 0.7346], ["N", 0.1714, 0.3398, 0.7624], ["Ta", 0.7303, 0.1188, 0.8643], ["Ta", 0.1547, 0.5233, 0.9391], ["Lu", 0.8359, 0.073, 0.7536], ["O", 0.5329, 0.6955, 0.8088], ["O", 0.3586, 0.6612, 0.7639], ["O", 0.8347, 0.6747, 0.6611], ["Ta", 0.8905, 0.4377, 0.875], ["O", 0.9826, 0.1257, 0.7142], ["N", 0.3346, 0.6881, 0.9575], ["Lu", 0.2327, 0.893, 0.8702], ["O", 0.643, 0.8067, 0.964], ["O", 0.2493, 0.2797, 0.8165], ["Lu", 0.4398, 0.1213, 0.8093], ["O", 0.4731, 0.5096, 0.9578], ["O", 0.4987, 0.4922, 0.6595], ["N", 0.3356, 0.5503, 0.9071], ["N", 0.5659, 0.5075, 0.8484], ["N", 0.1181, 0.7233, 0.7663], ["Lu", 0.3651, 0.0378, 0.6908], ["Lu", 0.144, 0.0442, 0.8098], ["O", 0.873, 0.4936, 0.7766], ["Ta", 0.5002, 0.6617, 0.9326], ["O", 0.3495, 0.7621, 0.8518], ["O", 0.9662, 0.9775, 0.6618], ["N", 0.9503, 0.9651, 0.9543], ["O", 0.177, 0.8445, 0.6626], ["O", 0.6845, 0.3392, 0.6637], ["Lu", 0.4967, 0.82, 0.689], ["O", 0.232, 0.7309, 0.9059], ["Lu", 0.6681, 0.6319, 0.6892], ["O", 0.4671, 0.4979, 0.7662], ["Lu", 0.2914, 0.3215, 0.9283], ["N", 0.6703, 0.7164, 0.9108], ["O", 0.1653, 0.2171, 0.8898], ["Lu", 0.0379, 0.6391, 0.813], ["N", 0.104, 0.932, 0.9004], ["Ta", 0.8237, 0.9941, 0.6871], ["O", 0.6986, 0.9393, 0.8488], ["O", 0.6907, 0.4861, 0.7229], ["Lu", 0.0065, 0.838, 0.6877], ["Lu", 0.4929, 0.3254, 0.751], ["O", 0.8332, 0.1419, 0.6636], ["O", 0.8126, 0.5323, 0.895], ["Lu", 0.5412, 0.22, 0.9239], ["Ta", 0.384, 0.869, 0.9329], ["O", 0.0161, 0.5329, 0.9607], ["O", 0.409, 0.9337, 0.7861], ["N", 0.2855, 0.1462, 0.9536], ["N", 0.5425, 0.195, 0.72], ["Ta", 0.2414, 0.5958, 0.8744], ["O", 0.0712, 0.5995, 0.8586], ["N", 0.1746, 0.3199, 0.6599], ["O", 0.9957, 0.6613, 0.7107], ["N", 0.3417, 0.1723, 0.6602], ["Ta", 0.7078, 0.3344, 0.7043], ["Ta", 0.7791, 0.9577, 0.9383], ["O", 0.7883, 0.1011, 0.9603], ["O", 0.8254, 0.7911, 0.7182], ["O", 0.1321, 0.8555, 0.8254], ["O", 0.5447, 0.8659, 0.9197], ["Ta", 0.3357, 0.327, 0.6748], ["Lu", 0.5223, 0.8756, 0.8202], ["N", 0.6027, 0.1087, 0.8338], ["O", 0.8233, 0.0453, 0.8999], ["N", 0.8198, 0.4859, 0.8358]]}, "structure_after_r2scan": {"lattice_angstrom": [[9.567, 5.524, 0.0], [-9.567, 5.524, 0.0], [0.0, 0.0, 45.203]], "sites_fractional": [["Ga", 0.0013, 0.4961, 0.6204], ["Ga", 0.1736, 0.8361, 0.6206], ["Ga", 0.0024, 0.9998, 0.6204], ["Ga", 0.1695, 0.3306, 0.6189], ["Ga", 0.3369, 0.6657, 0.6208], ["Ga", 0.3354, 0.1632, 0.6191], ["Ga", 0.5045, 0.5004, 0.6175], ["Ga", 0.671, 0.8319, 0.6205], ["Ga", 0.5027, 0.9987, 0.6228], ["Ga", 0.6702, 0.3336, 0.6223], ["Ga", 0.8397, 0.6675, 0.6208], ["Ga", 0.8352, 0.1626, 0.6214], ["N", 0.1686, 0.6657, 0.6069], ["N", 0.3394, 0.9987, 0.606], ["N", 0.1677, 0.1626, 0.6052], ["N", 0.3369, 0.5008, 0.6055], ["N", 0.5053, 0.834, 0.6071], ["N", 0.5057, 0.333, 0.6059], ["N", 0.672, 0.6677, 0.6062], ["N", 0.8346, 0.9982, 0.6064], ["N", 0.6699, 0.1664, 0.6082], ["N", 0.8356, 0.4987, 0.607], ["N", 0.0056, 0.8343, 0.6065], ["N", 0.9998, 0.3286, 0.6063], ["Ga", 0.1668, 0.6667, 0.5636], ["Ga", 0.3343, 0.9995, 0.5632], ["Ga", 0.1665, 0.1657, 0.5628], ["Ga", 0.3335, 0.5006, 0.5628], ["Ga", 0.5007, 0.8339, 0.5638], ["Ga", 0.5012, 0.3329, 0.563], ["Ga", 0.6679, 0.6675, 0.563], ["Ga", 0.8336, 0.0001, 0.5633], ["Ga", 0.6668, 0.1665, 0.5643], ["Ga", 0.8333, 0.4996, 0.5637], ["Ga", 0.001, 0.8337, 0.5635], ["Ga", 0.9995, 0.3324, 0.5633], ["N", 0.0, 0.5, 0.5491], ["N", 0.1667, 0.8333, 0.5491], ["N", 0.0, 0.0, 0.5491], ["N", 0.1667, 0.3333, 0.5491], ["N", 0.3333, 0.6667, 0.5491], ["N", 0.3333, 0.1667, 0.5491], ["N", 0.5, 0.5, 0.5491], ["N", 0.6667, 0.8333, 0.5491], ["N", 0.5, 0.0, 0.5491], ["N", 0.6667, 0.3333, 0.5491], ["N", 0.8333, 0.6667, 0.5491], ["N", 0.8333, 0.1667, 0.5491], ["Ga", 0.0, 0.5, 0.5058], ["Ga", 0.1667, 0.8333, 0.5058], ["Ga", 0.0, 0.0, 0.5058], ["Ga", 0.1667, 0.3333, 0.5058], ["Ga", 0.3333, 0.6667, 0.5058], ["Ga", 0.3333, 0.1667, 0.5058], ["Ga", 0.5, 0.5, 0.5058], ["Ga", 0.6667, 0.8333, 0.5058], ["Ga", 0.5, 0.0, 0.5058], ["Ga", 0.6667, 0.3333, 0.5058], ["Ga", 0.8333, 0.6667, 0.5058], ["Ga", 0.8333, 0.1667, 0.5058], ["N", 0.1667, 0.6667, 0.4916], ["N", 0.3333, 1.0, 0.4916], ["N", 0.1667, 0.1667, 0.4916], ["N", 0.3333, 0.5, 0.4916], ["N", 0.5, 0.8333, 0.4916], ["N", 0.5, 0.3333, 0.4916], ["N", 0.6667, 0.6667, 0.4916], ["N", 0.8333, 1.0, 0.4916], ["N", 0.6667, 0.1667, 0.4916], ["N", 0.8333, 0.5, 0.4916], ["N", 0.0, 0.8333, 0.4916], ["N", 1.0, 0.3333, 0.4916], ["Ga", 0.1667, 0.6667, 0.4483], ["Ga", 0.3333, 1.0, 0.4483], ["Ga", 0.1667, 0.1667, 0.4483], ["Ga", 0.3333, 0.5, 0.4483], ["Ga", 0.5, 0.8333, 0.4483], ["Ga", 0.5, 0.3333, 0.4483], ["Ga", 0.6667, 0.6667, 0.4483], ["Ga", 0.8333, 1.0, 0.4483], ["Ga", 0.6667, 0.1667, 0.4483], ["Ga", 0.8333, 0.5, 0.4483], ["Ga", 0.0, 0.8333, 0.4483], ["Ga", 1.0, 0.3333, 0.4483], ["N", 0.0, 0.5, 0.4342], ["N", 0.1667, 0.8333, 0.4342], ["N", 0.0, 0.0, 0.4342], ["N", 0.1667, 0.3333, 0.4342], ["N", 0.3333, 0.6667, 0.4342], ["N", 0.3333, 0.1667, 0.4342], ["N", 0.5, 0.5, 0.4342], ["N", 0.6667, 0.8333, 0.4342], ["N", 0.5, 0.0, 0.4342], ["N", 0.6667, 0.3333, 0.4342], ["N", 0.8333, 0.6667, 0.4342], ["N", 0.8333, 0.1667, 0.4342], ["Ga", 0.0, 0.5, 0.3909], ["Ga", 0.1667, 0.8333, 0.3909], ["Ga", 0.0, 0.0, 0.3909], ["Ga", 0.1667, 0.3333, 0.3909], ["Ga", 0.3333, 0.6667, 0.3909], ["Ga", 0.3333, 0.1667, 0.3909], ["Ga", 0.5, 0.5, 0.3909], ["Ga", 0.6667, 0.8333, 0.3909], ["Ga", 0.5, 0.0, 0.3909], ["Ga", 0.6667, 0.3333, 0.3909], ["Ga", 0.8333, 0.6667, 0.3909], ["Ga", 0.8333, 0.1667, 0.3909], ["N", 0.1667, 0.6667, 0.3767], ["N", 0.3333, 1.0, 0.3767], ["N", 0.1667, 0.1667, 0.3767], ["N", 0.3333, 0.5, 0.3767], ["N", 0.5, 0.8333, 0.3767], ["N", 0.5, 0.3333, 0.3767], ["N", 0.6667, 0.6667, 0.3767], ["N", 0.8333, 1.0, 0.3767], ["N", 0.6667, 0.1667, 0.3767], ["N", 0.8333, 0.5, 0.3767], ["N", 0.0, 0.8333, 0.3767], ["N", 1.0, 0.3333, 0.3767], ["H", 0.3333, 1.0, 0.3542], ["H", 0.1667, 0.1667, 0.3542], ["H", 0.3333, 0.5, 0.3542], ["H", 0.5, 0.8333, 0.3542], ["H", 0.6667, 0.6667, 0.3542], ["H", 0.6667, 0.1667, 0.3542], ["H", 0.8333, 0.5, 0.3542], ["H", 0.0, 0.8333, 0.3542], ["H", 1.0, 0.3333, 0.3542], ["Ga", 0.9983, 0.5025, 0.0003], ["Ga", 0.1711, 0.833, 0.0005], ["Ga", 0.9915, 0.0014, 0.998], ["Ga", 0.1621, 0.3383, 0.998], ["Ga", 0.3349, 0.6717, 0.9998], ["Ga", 0.3256, 0.1659, 0.9963], ["Ga", 0.4938, 0.4981, 0.9993], ["Ga", 0.6615, 0.833, 0.0046], ["Ga", 0.4986, 0.0071, 0.0018], ["Ga", 0.6618, 0.3339, 0.9981], ["Ga", 0.8312, 0.6666, 0.0066], ["Ga", 0.8256, 0.1631, 0.9998], ["N", 0.1664, 0.6678, 0.0151], ["N", 0.3295, 0.004, 0.0147], ["N", 0.1592, 0.168, 0.0126], ["N", 0.3313, 0.5029, 0.0143], ["N", 0.4974, 0.8386, 0.0156], ["N", 0.4924, 0.3315, 0.013], ["N", 0.6624, 0.6629, 0.0151], ["N", 0.8309, 0.9997, 0.0154], ["N", 0.6661, 0.1711, 0.0146], ["N", 0.8308, 0.5, 0.0144], ["N", 0.0006, 0.8359, 0.0129], ["N", 0.9924, 0.3318, 0.0134], ["Ga", 0.1672, 0.667, 0.0576], ["Ga", 0.333, 0.0017, 0.0573], ["Ga", 0.1665, 0.1676, 0.0561], ["Ga", 0.3326, 0.5001, 0.057], ["Ga", 0.4982, 0.8339, 0.0581], ["Ga", 0.4982, 0.3322, 0.0563], ["Ga", 0.6644, 0.6649, 0.0586], ["Ga", 0.8345, 0.0013, 0.058], ["Ga", 0.6671, 0.1675, 0.0574], ["Ga", 0.8329, 0.4978, 0.0578], ["Ga", 0.0021, 0.8358, 0.0575], ["Ga", 0.9994, 0.3327, 0.0567], ["N", 0.0, 0.5, 0.0716], ["N", 0.1667, 0.8333, 0.0716], ["N", 0.0, 0.0, 0.0716], ["N", 0.1667, 0.3333, 0.0716], ["N", 0.3333, 0.6667, 0.0716], ["N", 0.3333, 0.1667, 0.0716], ["N", 0.5, 0.5, 0.0716], ["N", 0.6667, 0.8333, 0.0716], ["N", 0.5, 0.0, 0.0716], ["N", 0.6667, 0.3333, 0.0716], ["N", 0.8333, 0.6667, 0.0716], ["N", 0.8333, 0.1667, 0.0716], ["Ga", 0.0, 0.5, 0.1149], ["Ga", 0.1667, 0.8333, 0.1149], ["Ga", 0.0, 0.0, 0.1149], ["Ga", 0.1667, 0.3333, 0.1149], ["Ga", 0.3333, 0.6667, 0.1149], ["Ga", 0.3333, 0.1667, 0.1149], ["Ga", 0.5, 0.5, 0.1149], ["Ga", 0.6667, 0.8333, 0.1149], ["Ga", 0.5, 0.0, 0.1149], ["Ga", 0.6667, 0.3333, 0.1149], ["Ga", 0.8333, 0.6667, 0.1149], ["Ga", 0.8333, 0.1667, 0.1149], ["N", 0.1667, 0.6667, 0.1291], ["N", 0.3333, 1.0, 0.1291], ["N", 0.1667, 0.1667, 0.1291], ["N", 0.3333, 0.5, 0.1291], ["N", 0.5, 0.8333, 0.1291], ["N", 0.5, 0.3333, 0.1291], ["N", 0.6667, 0.6667, 0.1291], ["N", 0.8333, 1.0, 0.1291], ["N", 0.6667, 0.1667, 0.1291], ["N", 0.8333, 0.5, 0.1291], ["N", 0.0, 0.8333, 0.1291], ["N", 1.0, 0.3333, 0.1291], ["Ga", 0.1667, 0.6667, 0.1724], ["Ga", 0.3333, 1.0, 0.1724], ["Ga", 0.1667, 0.1667, 0.1724], ["Ga", 0.3333, 0.5, 0.1724], ["Ga", 0.5, 0.8333, 0.1724], ["Ga", 0.5, 0.3333, 0.1724], ["Ga", 0.6667, 0.6667, 0.1724], ["Ga", 0.8333, 1.0, 0.1724], ["Ga", 0.6667, 0.1667, 0.1724], ["Ga", 0.8333, 0.5, 0.1724], ["Ga", 0.0, 0.8333, 0.1724], ["Ga", 1.0, 0.3333, 0.1724], ["N", 0.0, 0.5, 0.1865], ["N", 0.1667, 0.8333, 0.1865], ["N", 0.0, 0.0, 0.1865], ["N", 0.1667, 0.3333, 0.1865], ["N", 0.3333, 0.6667, 0.1865], ["N", 0.3333, 0.1667, 0.1865], ["N", 0.5, 0.5, 0.1865], ["N", 0.6667, 0.8333, 0.1865], ["N", 0.5, 0.0, 0.1865], ["N", 0.6667, 0.3333, 0.1865], ["N", 0.8333, 0.6667, 0.1865], ["N", 0.8333, 0.1667, 0.1865], ["Ga", 0.0, 0.5, 0.2298], ["Ga", 0.1667, 0.8333, 0.2298], ["Ga", 0.0, 0.0, 0.2298], ["Ga", 0.1667, 0.3333, 0.2298], ["Ga", 0.3333, 0.6667, 0.2298], ["Ga", 0.3333, 0.1667, 0.2298], ["Ga", 0.5, 0.5, 0.2298], ["Ga", 0.6667, 0.8333, 0.2298], ["Ga", 0.5, 0.0, 0.2298], ["Ga", 0.6667, 0.3333, 0.2298], ["Ga", 0.8333, 0.6667, 0.2298], ["Ga", 0.8333, 0.1667, 0.2298], ["N", 0.1667, 0.6667, 0.244], ["N", 0.3333, 1.0, 0.244], ["N", 0.1667, 0.1667, 0.244], ["N", 0.3333, 0.5, 0.244], ["N", 0.5, 0.8333, 0.244], ["N", 0.5, 0.3333, 0.244], ["N", 0.6667, 0.6667, 0.244], ["N", 0.8333, 1.0, 0.244], ["N", 0.6667, 0.1667, 0.244], ["N", 0.8333, 0.5, 0.244], ["N", 0.0, 0.8333, 0.244], ["N", 1.0, 0.3333, 0.244], ["H", 0.3333, 1.0, 0.2665], ["H", 0.1667, 0.1667, 0.2665], ["H", 0.3333, 0.5, 0.2665], ["H", 0.5, 0.8333, 0.2665], ["H", 0.6667, 0.6667, 0.2665], ["H", 0.6667, 0.1667, 0.2665], ["H", 0.8333, 0.5, 0.2665], ["H", 0.0, 0.8333, 0.2665], ["H", 1.0, 0.3333, 0.2665], ["N", 0.3364, 0.3242, 0.7179], ["O", 0.7441, 0.2743, 0.8923], ["Lu", 0.1615, 0.6579, 0.6847], ["O", 0.4747, 0.3455, 0.9028], ["Ta", 0.1363, 0.9745, 0.9415], ["O", 0.8691, 0.3258, 0.7202], ["O", 0.0673, 0.4693, 0.9], ["Lu", 0.8225, 0.885, 0.8178], ["O", 0.0122, 0.4815, 0.6607], ["O", 0.0063, 0.0745, 0.8336], ["Ta", 0.7356, 0.6463, 0.8803], ["O", 0.176, 0.0185, 0.7176], ["N", 0.9075, 0.2896, 0.8469], ["O", 0.1327, 0.507, 0.8023], ["Ta", 0.6981, 0.5331, 0.8165], ["O", 0.3427, 0.8494, 0.7156], ["O", 0.311, 0.155, 0.7709], ["O", 0.5079, 0.6493, 0.7159], ["O", 0.4251, 0.0214, 0.9041], ["Lu", 0.6088, 0.7368, 0.761], ["Lu", 0.9123, 0.6815, 0.7493], ["O", 0.3379, 0.1272, 0.846], ["N", 0.6031, 0.3525, 0.797], ["N", 0.859, 0.7923, 0.8574], ["Lu", 0.3674, 0.3361, 0.8612], ["O", 0.9001, 0.259, 0.78], ["Lu", 0.0387, 0.4587, 0.756], ["O", 0.4886, 0.0263, 0.9616], ["O", 0.5, 0.9917, 0.6636], ["Lu", 0.024, 0.3263, 0.6865], ["O", 0.1924, 0.851, 0.9589], ["Ta", 0.1593, 0.1475, 0.7447], ["N", 0.1783, 0.5089, 0.7154], ["N", 0.0155, 0.0431, 0.773], ["Lu", 0.3457, 0.5201, 0.8029], ["N", 0.165, 0.3795, 0.9575], ["Lu", 0.0069, 0.041, 0.8799], ["O", 0.7078, 0.9384, 0.7841], ["O", 0.3437, 0.6808, 0.6609], ["Ta", 0.3182, 0.814, 0.7573], ["O", 0.6794, 0.8305, 0.6633], ["O", 0.2985, 0.504, 0.8503], ["N", 0.6952, 0.9593, 0.7175], ["Lu", 0.0581, 0.2764, 0.8118], ["O", 0.6639, 0.3461, 0.9592], ["Lu", 0.7892, 0.3221, 0.8079], ["O", 0.775, 0.6971, 0.7875], ["Ta", 0.3168, 0.4806, 0.7342], ["N", 0.1805, 0.3464, 0.7622], ["Ta", 0.7503, 0.1371, 0.8641], ["Ta", 0.1667, 0.5307, 0.9393], ["Lu", 0.8434, 0.0845, 0.7532], ["O", 0.5404, 0.7073, 0.8084], ["O", 0.3656, 0.6717, 0.763], ["O", 0.8439, 0.6799, 0.661], ["Ta", 0.9087, 0.4569, 0.8753], ["O", 0.9917, 0.1316, 0.7147], ["N", 0.346, 0.6971, 0.9581], ["Lu", 0.2571, 0.9167, 0.8705], ["O", 0.6535, 0.8113, 0.9647], ["O", 0.2622, 0.2981, 0.8175], ["Lu", 0.461, 0.1377, 0.8102], ["O", 0.4827, 0.5152, 0.9583], ["O", 0.5083, 0.4949, 0.6594], ["N", 0.3477, 0.5631, 0.9086], ["N", 0.5908, 0.5255, 0.8498], ["N", 0.1348, 0.7416, 0.7666], ["Lu", 0.3785, 0.0478, 0.6917], ["Lu", 0.1665, 0.0621, 0.8107], ["O", 0.891, 0.5132, 0.7767], ["Ta", 0.5121, 0.669, 0.9333], ["O", 0.3691, 0.7895, 0.8532], ["O", 0.9765, 0.9834, 0.661], ["N", 0.9593, 0.9691, 0.9546], ["O", 0.1856, 0.8478, 0.662], ["O", 0.6896, 0.3426, 0.6636], ["Lu", 0.5047, 0.8261, 0.6892], ["O", 0.2479, 0.749, 0.9062], ["Lu", 0.6763, 0.6382, 0.6891], ["O", 0.4771, 0.5092, 0.7659], ["Lu", 0.3036, 0.3291, 0.9286], ["N", 0.6878, 0.7339, 0.912], ["O", 0.1839, 0.2407, 0.889], ["Lu", 0.0578, 0.6548, 0.8132], ["N", 0.1238, 0.9534, 0.9011], ["Ta", 0.8316, 0.9913, 0.6887], ["O", 0.7218, 0.96, 0.848], ["O", 0.7034, 0.499, 0.7227], ["Lu", 0.0217, 0.85, 0.687], ["Lu", 0.5058, 0.3385, 0.7519], ["O", 0.8442, 0.1419, 0.6636], ["O", 0.8408, 0.5575, 0.896], ["Lu", 0.5604, 0.2355, 0.923], ["Ta", 0.3971, 0.8807, 0.9336], ["O", 0.0282, 0.5419, 0.9608], ["O", 0.4272, 0.9485, 0.7867], ["N", 0.2919, 0.1526, 0.9543], ["N", 0.5537, 0.208, 0.7204], ["Ta", 0.2617, 0.617, 0.8747], ["O", 0.0915, 0.6091, 0.8578], ["N", 0.1865, 0.3278, 0.6598], ["O", 0.0063, 0.6716, 0.7107], ["N", 0.347, 0.1748, 0.6602], ["Ta", 0.7187, 0.346, 0.7042], ["Ta", 0.788, 0.9603, 0.9378], ["O", 0.7943, 0.1024, 0.9605], ["O", 0.8394, 0.8139, 0.7149], ["O", 0.1501, 0.8716, 0.8268], ["O", 0.5566, 0.8747, 0.9211], ["Ta", 0.3443, 0.3309, 0.6749], ["Lu", 0.5407, 0.8913, 0.8209], ["N", 0.6224, 0.1282, 0.8341], ["O", 0.8381, 0.0572, 0.9006], ["N", 0.8399, 0.5059, 0.8365]]}, "definitions": "The barrier for holes is the channel's valence edge less the insulator's, and that for electrons is the insulator's conduction edge less the channel's. By our own rule, the glass's valence edge passes over one filled level for every 20 anions, which in oxides usually puts it 0.2 to 0.7 eV under the highest, and with nitrogen can put it further. Its conduction edge passes over up to as many empty levels that are spread over fewer than ten atoms.", "run_times": ["r²SCAN and HSE06 on the channel's crystal (4 atoms): 11 s on 16 vCPUs (Intel Xeon).", "melt, quench and vibrations of the glass with PET-MAD, 6 runs (106 atoms): 2,332 to 2,651 s each on 4 vCPUs (AMD EPYC).", "r²SCAN relaxation of the glass in the DFT code, 6 runs (106 atoms): 667 to 1,831 s each on 16 vCPUs (AMD EPYC, Intel Xeon).", "levels of the glass in the DFT code, once with HSE06 and twice with dielectric-dependent PBE0, 6 runs (106 atoms): 679 to 991 s each on 16 vCPUs (Intel Xeon).", "melt and quench of the insulator on the channel with PET-MAD, 10 runs (282 atoms): 724 to 1,543 s each on 16 vCPUs (AMD EPYC, Intel Xeon).", "r²SCAN relaxation of the stack in the DFT code, 10 runs (372 atoms): 419 to 1,287 s each on 16 vCPUs (Intel Xeon)."]}